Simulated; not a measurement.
{"film": "amorphous InGaZnO₄ of low density (5.24 g/cm³)", "defect": "two H in an oxygen vacancy", "method": "Plane-wave PAW DFT in VASP 6.6.1, with the potentials In_d, Ga_d_GW, Zn, O and H, at 450 eV, in a periodic amorphous cell of about 72 metal atoms, made self-consistent at the one k-point (¼, ¼, ¼). Each run begins with a rough one in PBEsol, which in a charged cell gives a BRMIX warning, as it starts from neutral atoms. Every run is a single point at a structure that r²SCAN relaxed in our DFT code, in a cell that a learned potential had quenched. A defect's structure is a minimum from a search about one site. It needn't be the lowest there, nor its charge the stable one. The cell has one defect for about 100 O, and a uniform background cancels any charge. Its O are matched to the perfect film's by the least movement, which also names any vacant site, and a distance from the defect is from the nearest of that site and its H. r²SCAN and LAK are meta-GGAs, and HSE06 is a screened hybrid. A shift is a core electron's binding energy, as XPS sees it, less its element's mean in the perfect cell. An initial-state shift has no hole, and is that of the depth of r²SCAN's 1s level, for the metals too. A shift with the hole comes from the cost in total energy of taking an electron from one atom's O 1s, In 3d, Ga 2p or Zn 2p shell and out of the cell, while the valence electrons relax, without spin, and the atoms and the other core electrons are held. That cost less the 1s level's depth is set against its mean over eight O, or two atoms of that metal, drawn at random from the perfect cell, and the difference is added to the initial-state shift. A defect's cell is aligned with the perfect one on the levels of the half of the atoms that lie furthest from the defect. The atoms described are any hydroxyl's O, the nearest metal to any H on metal and, where electrons are trapped, the nearby metal or pair of metals whose spheres gain most s electrons in r²SCAN. Beside an H, those must also match the metals that hold the electrons in our DFT code. If that leaves no O or no metal, the most changed one is added, which is that within 4 Å whose 1s level the defect moves most, up or down. In, Ga and Zn count as bonded to O within 2.65, 2.35 and 2.5 Å, and to H within 2.45, 2.2 and 2.25, and H to O within 1.3.", "film's_making": "The film is modelled by 8 cubic, periodic and stoichiometric cells of 168 atoms, with no surface and no hydrogen of their own. A learned potential cooled each from a melt, at 10 K/ps from 1,900 to 700 K, in a swollen box that it then released, which left it less dense, with wider voids. r²SCAN relaxed the cells to zero pressure, though a cube keeps a shear stress of about 1 GPa, and aged them: it put a vacancy (neutral, and +2) or a proton at each O, or a hydride beside each metal atom, relaxed, undid that and relaxed again, and kept any form that was over 0.04 eV lower with no O–O or metal–metal bond. A wider search can still find lower ones. A sputtered or ALD film isn't made so, and its structure may differ.", "known_errors": "An initial-state shift can have the wrong sign beside a defect: in our first 450 or so defects, r²SCAN's hole added 0.4 to 1.0 eV at a hydroxyl, and took 0.3 to 1.0 eV from a metal with trapped electrons, 0.2 ± 0.1 from a hydride's metal and 0.1 ± 0.2 from an O beside a vacancy. Beside a charged defect that was alone, with no free carriers, the shifts would be roughly 0.2 eV higher for each positive charge and lower for each negative one, which can be 100% of them, and that isn't added. The few drawn atoms leave the zero of the shifts with a hole unsure by about 0.04 eV, or 8% of a shift of 0.5 eV. In five defects' cells, a cutoff of 600 eV or four k-points moved r²SCAN's shifts by at most 0.01 eV, or 2% of their mean size. Between gases, such shifts were within about 5% of those of PySCF with all electrons, though each metal had only two or three gases. No larger cell was tried, and no second code has repeated a film.", "lab_check": "Against hydroxyls' measured O 1s shifts in eight crystalline hydroxides and oxyhydroxides, r²SCAN's were 14% (0.16 eV) off on average, mostly too small, which passes our bar of 25%. LAK's and HSE06's were 12% off. In amorphous InGaZnO₄, ZnGa₂O₄ and ZnAl₂O₄, seven separations of O 1s from a metal's line, less the same in that metal's own oxide, were 92% (0.23 eV) off in r²SCAN, which misses that bar, though the sources themselves scatter by 0.1 to 0.3 eV. The shifts of metal–metal bonds in GaSe and InSe had the right sign and were 33% too small, but are too few for a test. No shift at a vacancy or a hydride was checked.", "series": "XPS shifts: pairs of H in oxygen vacancies in amorphous InGaZnO₄ of low density (5.24 g/cm³)", "cell": {"name": "cell 3, site 140", "atoms_with_no_defect": "In24 Ga24 Zn24 O96", "side_Å": 13.47, "film's_density_g/cm³": 5.24}, "charge": "0", "hydrogen_is": "two H on metals", "metals_about_the_vacant_site_in_the_perfect_film": "Ga2Zn", "atoms_within_4_Å_of_the_defect_or_described_below,_by_their_numbers_in_this_cell,_xyz_in_Å": "the vacant site: 0.44 -0.53 -0.04; H 167: 0.00 0.00 0.00; H 168: 1.25 0.10 -1.86; Ga 34: -0.70 0.19 1.39; Zn 70: 1.76 0.53 -0.37; Zn 49: 1.71 -1.45 -2.40; O 158: 2.63 -0.68 0.96; O 105: 3.38 -0.74 -3.04; Ga 46: 2.12 -2.47 0.72; O 117: 0.61 0.93 2.60; O 133: -1.32 -1.41 2.07; O 140: -2.07 1.39 1.48; O 159: 2.04 -2.82 -1.02; In 14: 3.39 1.26 -3.60; O 93: 2.17 2.26 0.16; O 118: 0.71 -2.43 -3.73; O 102: 1.62 1.77 -4.62; O 144: 1.15 -3.04 2.17; Zn 51: 2.37 -0.05 2.89; O 111: 3.99 2.43 -1.93; Zn 57: 1.40 2.84 1.82; Zn 55: -1.03 1.70 -4.69", "about_this_form": ["The film doesn't go back once this defect is undone, so its changes include a lasting rearrangement."], "atoms": [{"line": "O 1s of atom 159", "is": "the most changed O within 4 Å", "neighbours_(and_how_many_O_each_metal_has)": "Ga at 1.78 Å (4 O), Zn at 1.97 Å (4 O), Zn at 1.97 Å (3 O)", "from_the_defect_Å": 2.96, "in_the_perfect_film": "Ga at 1.80 Å (4 O), Zn at 1.92 Å (4 O), Zn at 1.95 Å (4 O)", "moved_from_there_Å": 0.13, "initial-state_shift_in_r²SCAN_eV": 0.21, "of_which_the_change_from_the_perfect_film_eV": 0.46, "shift_with_the_hole_eV": {"r²SCAN": 0.25, "LAK": 0.23, "HSE06": 0.23}}, {"line": "Ga 2p of atom 34", "is": "the nearest metal to an H on metal", "neighbours": "O at 1.83, 1.85 and 1.93 Å; H at 1.57 Å; nearest metal Ga at 2.99 Å", "from_the_defect_Å": 1.57, "in_the_perfect_film": "O at 1.82, 1.82, 1.85 and 1.95 Å; nearest metal Ga at 3.03 Å", "moved_from_there_Å": 0.13, "initial-state_shift_in_r²SCAN_eV": 0.36, "of_which_the_change_from_the_perfect_film_eV": 0.29, "shift_with_the_hole_eV": {"r²SCAN": 0.23, "LAK": 0.22, "HSE06": 0.24}}, {"line": "Zn 2p of atom 70", "is": "the nearest metal to an H on metal", "neighbours": "O at 1.86 and 1.99 Å; H at 1.63 and 1.87 Å; nearest metal Zn at 2.84 Å", "from_the_defect_Å": 1.63, "in_the_perfect_film": "O at 1.86, 1.93, 2.03 and 2.12 Å; nearest metal Ga at 2.77 Å", "moved_from_there_Å": 0.34, "initial-state_shift_in_r²SCAN_eV": 1.14, "of_which_the_change_from_the_perfect_film_eV": 1.26, "shift_with_the_hole_eV": {"r²SCAN": 0.67, "LAK": 0.63, "HSE06": 0.65}}], "other_atoms_within_4_Å": {"columns": "the atom (and its neighbours), its distance from the defect in Å, its initial-state shift in r²SCAN, and the change in that from the perfect film, in eV", "rows": ["Zn 49 (3 O and 1 H, was 4 O) 1.71 0.31 0.14", "O 158 (InGaZn2) 2.42 0.55 0.43", "O 105 (In2Zn, was InZn2) 2.58 -0.32 -0.28", "Ga 46 (4 O) 2.68 0.54 0.52", "O 117 (Ga2Zn2) 2.83 0.77 0.03", "O 133 (InGa2) 2.83 0.07 0.09", "O 140 (Ga2Zn) 2.90 -0.06 -0.05", "In 14 (5 O) 3.00 0.35 0.00", "O 93 (InZn2) 3.10 -0.54 0.06", "O 118 (GaZn2, was GaZn3) 3.20 0.18 -0.22", "O 102 (In2Ga) 3.25 0.23 0.04", "O 144 (InGa2) 3.42 0.59 0.11", "Zn 51 (4 O) 3.55 0.18 0.23", "O 111 (In2Zn2) 3.60 0.33 0.21", "Zn 57 (4 O) 3.65 -0.80 0.07", "Zn 55 (3 O) 3.97 0.05 -0.08"]}, "initial-state_shifts_in_r²SCAN_of_the_cell's_95_O": {"mean_change_from_the_perfect_film_of_the_11_within_4_Å_eV": 0.08, "greatest_eV": {"here": 0.77, "at_the_same_sites_in_the_perfect_film": 1.15}, "number_over_+0.8_eV": {"here": 0, "at_the_same_sites_in_the_perfect_film": 4}}, "mean_seconds_for_one_hole_on_16_vCPUs,_with_the_last_two_starting_from_r²SCAN's_orbitals": {"the start in PBEsol": 339, "r²SCAN": 605, "LAK": 627, "HSE06": 2888}, "run_times": ["r²SCAN ground state, with core levels and field gradients, in VASP, 2 runs (168 to 169 atoms): 674 to 925 s each on 16 vCPUs (Intel Xeon).", "single points with a core hole in r²SCAN, then LAK, then HSE06, in VASP, 3 runs (169 atoms): 3,595 to 5,488 s each on 16 vCPUs (AMD EPYC, Intel Xeon).", "LAK ground state, with core levels and field gradients, in VASP (169 atoms): 916 s on 16 vCPUs (AMD EPYC).", "HSE06 ground state, with core levels and field gradients, in VASP (169 atoms): 2,880 s on 16 vCPUs (Intel Xeon)."]}